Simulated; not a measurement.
{"formula": "LaCu2Zn", "space_group": "R3m", "property": "relaxed structure and formation energy", "method": {"name": "r²SCAN", "program": "dft", "known_error": "On alloys and other crystals with few anions or none in our tests, it missed measured formation enthalpies by 0.05 eV per atom and volumes by 1.5% on average. Its competing phases and elements may have used any of our builds. Put on one zero, their energies agreed within 0.13 meV per atom in nine of ten, but about one magnetic run in fifty ended in another state."}, "notes": ["A learned potential took the relaxation's first steps, and DFT finished it. No distortion of lower symmetry was looked for, except any that an order of spins or orbitals brings, so the crystal may be unstable against one.", "The hull is built from a list of measured and predicted phases of these elements, in the same method. Most of those were relaxed by a learned potential and then loosely by DFT, which in a few left the potential's cell as it was.", "In our tests the cohesive energies of 22 transition metals missed by 0.4 eV per atom on average, and a compound carries its elements' errors in proportion.", "The states at the Fermi level are averaged over about 0.1 eV.", "A label such as Cu1 counts that element's sites, in the structure's order.", "The formation energy is relative to double hcp La, fcc Cu and hcp Zn."], "structure": {"cell": {"a": 4.219, "c": 15.151}, "sites": [["La", "3a", 0, 0, 0], ["Cu", "3a", 0, 0, 0.1982], ["Cu", "3a", 0, 0, 0.5143], ["Zn", "3a", 0, 0, 0.8012]], "relaxed_in": "r²SCAN", "before_relaxation": {"source": "a calculated one from the Alexandria database", "space_group": "R3m", "cell": {"a": 4.273, "c": 15.07}, "sites": [["La", "3a", 0, 0, 0], ["Cu", "3a", 0, 0, 0.2008], ["Cu", "3a", 0, 0, 0.5138], ["Zn", "3a", 0, 0, 0.7986]]}}, "values": {"formation_energy_eV_per_atom": -0.193, "energy_above_hull_meV_per_atom": 61, "cohesive_energy_eV_per_atom": 3.49, "band_gap_eV": 0.0, "states_at_fermi_level_per_eV_per_atom": 0.82, "unenhanced_sommerfeld_coefficient_mJ_per_K2_per_mol_of_atoms": 1.92, "density_g_per_cm3": 7.07, "volume_Å3_per_atom": 19.47, "magnetic_order": "none", "dimensions_of_bonding": 3, "is_polar": true, "nearest_neighbours_Å": {"Cu–Cu": 2.45, "Cu–Zn": 2.54, "La–Cu": 3.0}, "neighbours": {"La": "7 Cu (1 at 3.00, 3 at 3.18 and 3 at 3.36 Å) and 4 Zn (1 at 3.01 and 3 at 3.18 Å)", "Cu1": "3 Cu at 2.45 Å, 3 Zn at 2.62 Å and 4 La (1 at 3.00 and 3 at 3.18 Å)", "Cu2": "3 Cu at 2.45 Å, 3 Zn at 2.54 Å and 3 La at 3.36 Å", "Zn": "6 Cu (3 at 2.54 and 3 at 2.62 Å) and 4 La (1 at 3.01 and 3 at 3.18 Å)"}, "lowest_mixture_of_other_formulas": [{"formula": "LaCu2", "space_group": "P6/mmm", "share_of_atoms": 0.5, "formation_energy_eV_per_atom": -0.195, "structure_is_from": "the Materials Project"}, {"formula": "LaCu2Zn3", "space_group": "P6/mmm", "share_of_atoms": 0.5, "formation_energy_eV_per_atom": -0.313, "structure_is_by_analogy": true}], "energy_above_that_mixture_meV_per_atom": 61}, "notes_on_the_results": {"notes": ["Another structure of this formula, one built by analogy with a form of LaMgCu₂, in space group P6_3/mmc, lies 44 meV per atom below the crystal. That structure has a formation energy of −0.237 eV per atom and 19.3 Å³ per atom, and is listed with 8 atoms in its primitive cell. On its own mesh of k-points, that structure's gap is zero in r²SCAN.", "No lower state came from starting with parallel or opposed spins."]}, "run_times": {"relaxation_and_ground_state": ["The learned potential PET-MAD, first guess at the structure, which DFT may not use (4 atoms): 15 s on 4 vCPUs (AMD EPYC).", "r²SCAN single point, 7 runs: from 8 s (4 atoms, 500 k-points, light settings) to 35 s (8 atoms, 392 k-points, spin-polarised, light settings) on 4 vCPUs (Intel Xeon), summing to 2.2 min.", "r²SCAN single point, 2 runs (8 atoms, spin-polarised, light settings): 20 s (392 k-points) and 37 s (250 k-points) on 16 vCPUs (Intel Xeon).", "r²SCAN relaxation (4 atoms, 675 k-points, 7 steps): 25 s on 4 vCPUs (Intel Xeon).", "r²SCAN relaxation (4 atoms, 3,125 k-points, 6 steps): 10 s on 16 vCPUs (AMD EPYC).", "r²SCAN single point with band energies (4 atoms, 675 k-points, bands at 317 k-points): 30 s on 4 vCPUs (Intel Xeon).", "Together these used 32 vCPU-minutes."]}}